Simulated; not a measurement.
{"formula": "NiCu2Zn", "space_group": "P4/mmm", "property": "plasma frequency and Fermi velocity", "method": {"name": "r²SCAN", "program": "The DFT code and BoltzTraP2 26.3.1", "known_error": "In our tests on 28 metals, its plasma frequencies missed the measured ones by 13% in the median and were mostly too high, most of all in the magnets Fe and FeSn, at 1.7 and 2.6 times the measured."}, "notes": ["BoltzTraP2 interpolated the bands from 945 irreducible k-points. The sums over the Fermi surface are at 300 K, without spin–orbit coupling. The plasma frequency is Drude's, unscreened. All electrons are taken to have one mean free path λ, which isn't calculated. Correlations that make electrons heavier are left out."], "values": {"plasma_frequency_eV": 6.0, "rms_fermi_velocity_1e5_m_per_s": 8.11, "resistivity_times_mean_free_path_1e-16_ohm_m2": 11.6, "lowest_plasma_frequency_eV": 4.53, "highest_plasma_frequency_eV": 6.61, "resistivity_times_mean_free_path_along_best_axis_1e-16_ohm_m2": 9.78, "resistivity_times_mean_free_path_along_worst_axis_1e-16_ohm_m2": 18.5}, "structure": {"cell": {"a": 3.543, "c": 3.665}, "sites": [["Ni", "1a", 0, 0, 0], ["Cu", "2e", 0, 0.5, 0.5], ["Zn", "1c", 0.5, 0.5, 0]], "relaxed_in": "r²SCAN", "starting_structure": "a measured one from the Crystallography Open Database"}, "ground_state": {"method": "r²SCAN", "program": "dft", "energy_above_hull_meV_per_atom": 6, "magnetic_order": "none"}, "notes_on_the_results": {"notes": ["The plasma frequency is 6.61 eV in the ab plane and 4.53 along c, with a root mean square of 6.00.", "The resistivity times λ is 9.78 × 10⁻¹⁶ Ω m² in the ab plane and 18.5 along c, with a harmonic mean of 11.6."]}, "run_times": {"this_property": ["r²SCAN single point with band energies, 5 runs (4 atoms, 896 k-points): from 5 s (bands at 150 k-points) to 23 s (bands at 945 k-points) on 4 vCPUs (AMD EPYC), summing to 58 s.", "BoltzTraP2, band interpolation and Boltzmann transport, 3 runs (4 atoms, 4 bands): from 10 s (150 irreducible k-points) to 12 s (945 irreducible k-points) on 4 vCPUs (Intel Xeon), summing to 32 s.", "Together these used 6.0 vCPU-minutes."]}}